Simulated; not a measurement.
{"formula": "NiRhPt2", "space_group": "I4/mmm", "property": "orbital make-up of the electronic states", "method": {"name": "r²SCAN, with Löwdin's projections of the states", "program": "our DFT code", "known_error": "In our tests on 61 crystals, our DFT code and VASP agreed within 0.05 eV on a centre and 1 point on a share nine times in ten, but another choice of orbitals often changes a share by 10 to 60% of itself, and typically moves a centre by 0.1 eV, or by 0.3 for an early metal's d and 0.7 for a metal's p."}, "notes": ["Our DFT code projects the states on free atoms' orbitals, made orthogonal by Löwdin's method, and our own script averages over energy, so counts and shares are approximate.", "A shell's centre is the mean energy of the middle 80% of its filled states, over all its element's atoms, and its marks are the means around their 10% and 90% points. Its count includes its share of the bonds, so a formally empty shell has one too.", "Energies are from the Fermi level, and states are counted down to −12 eV. A shell may have gaps between its marks, so its centre is a mean and needn't be a level. Weight in a distant band can pull a mark far out, and the centre too.", "Densities of states are of both spins, and are converged to about 5%, except beside narrow peaks and in dips. Those at the Fermi level are averaged over about 0.1 eV, so beside a steep edge they take in its tail.", "The rest of the states lies in shells that aren't named, such as most elements' outer s, or in no orbital, as between the atoms. Most metals' empty p shells aren't projected on, so their neighbours' counts and shares take in part of that weight.", "These states are calculated without spin–orbit coupling, which would split Pt 5d.", "The remaining notes are on the crystal's structure and ground state.", "The magnetic orders were compared without spin–orbit coupling, which is strong on Rh, and can change which is lowest.", "r²SCAN can give a metal moments that are too large, or that the real one lacks, and can choose the wrong order."], "structure": {"cell": {"a": 3.813, "c": 7.669}, "sites": [["Ni", "2a", 0, 0, 0], ["Rh", "2b", 0, 0, 0.5], ["Pt", "4d", 0, 0.5, 0.25]], "relaxed_in": "r²SCAN", "starting_structure": "a calculated one from the Alexandria database"}, "values": {"filled_shells": {"Ni 3d": {"electrons_per_atom": 8.7, "centre_eV": -1.99, "lower_mark_eV": -4.2, "upper_mark_eV": -0.5}, "Rh 4d": {"electrons_per_atom": 8.2, "centre_eV": -2.82, "lower_mark_eV": -5.7, "upper_mark_eV": -0.5}, "Pt 5d": {"electrons_per_atom": 8.9, "centre_eV": -3.74, "lower_mark_eV": -6.1, "upper_mark_eV": -0.9}}, "states_at_the_fermi_level_per_eV_per_atom": 1.14, "mean_states_per_eV_per_atom_in_ranges_from_the_fermi_level": {"−1.5 to 0 eV": 1.5, "−0.3 to 0 eV": 1.36, "0 to 0.3 eV": 0.89, "0 to 1.5 eV": 0.72}, "shares_at_the_fermi_level_percent": {"Pt 5d": 39, "Ni 3d": 30, "Rh 4d": 26, "the rest": 5}, "states_at_the_fermi_level_per_eV_per_atom_of_its_element": {"Ni 3d": 1.37, "Rh 4d": 1.16, "Pt 5d": 0.89}}, "ground_state": {"method": "r²SCAN", "program": "our DFT code", "energy_above_hull_meV_per_atom": 24, "magnetic_order": "ferromagnetic"}, "notes_on_the_results": {"notes": ["Within 1.5 eV of the Fermi level the density of states, per eV and atom and averaged over about 0.1 eV, is highest (1.84) at −1.35 eV. Within 1.5 eV of the Fermi level it is lowest (0.26) at the upper end of that range."]}, "run_times": {"this_property": ["Our DFT code, r²SCAN single point with density of states (4 atoms, 10×10×10 k-mesh, 19×19×19 k-mesh for the density of states, spin-polarised): 25 s on 16 vCPUs (Intel Xeon)."]}}